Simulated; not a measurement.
{"formula": "NaEuS2", "space_group": "R-3m", "property": "Bader charges", "method": {"name": "r²SCAN, with Bader's analysis of the density", "program": "our DFT code", "known_error": "In our tests on over 100 crystals, our DFT code's and VASP's mean charges of an element differed by 0.01 e in the median, and by about 0.3 e at most, in perchlorates, where our DFT code's match a calculation with all the electrons."}, "notes": ["A Bader charge is not an oxidation state: in a salt it's usually smaller, and in an alloy it also counts how the atoms share the space.", "Our own script averages the atoms' charges, and gives any maximum of the density on a bond between two like atoms of a non-metal or metalloid to those atoms.", "Electrons between the atoms, as in an electride, count as an atom's unless the density has a maximum there.", "The remaining notes are on the crystal's structure and ground state.", "r²SCAN can make the volume of a compound of divalent Eu 5% too small. It also binds trivalent Eu too weakly, by about 0.6 eV for each Eu atom beyond its usual error, in our test against measurement.", "r²SCAN can choose the wrong magnetic order in a metal."], "caution": "The crystal's structure or ground state is in some doubt; see the notes after the results.", "values": {"mean_charges_e": {"Na": 0.87, "Eu": 1.76, "S": -1.31}, "mean_basin_volumes_Å3": {"Na": 9.6, "Eu": 17.8, "S": 34.0}}, "structure": {"cell": {"a": 4.108, "c": 19.548}, "sites": [["Na", "3a", 0, 0, 0], ["Eu", "3b", 0, 0, 0.5], ["S", "6c", 0, 0, 0.2437]], "relaxed_in": "r²SCAN", "starting_structure": "a calculated one from the Materials Project"}, "ground_state": {"method": "r²SCAN", "program": "our DFT code", "energy_above_hull_meV_per_atom": 38, "magnetic_order": "ferromagnetic", "kind_of_order_is_decided_in_this_method": false}, "notes_on_the_results": {"notes": ["The remaining notes are on the crystal's structure and ground state.", "Learned potentials relaxed some other structures of this formula and put them higher, and DFT didn't calculate them, so one may still be lower.", "Its Eu has a moment of about 6 μB, which marks it as trivalent, or nearly so. The real trivalent ion has no moment in its ground state, since its orbital moment, which is left out here, cancels its spin. r²SCAN also puts its one empty majority-spin 4f level at or just above the Fermi level, which closes any real gap or makes it far too narrow.", "The magnetic order is undecided, since the lowest states are too close to rank with confidence.", "r²SCAN puts europium's filled 4f states too high, which often closes a gap, and then makes its magnetic order unreliable. In that functional the crystal's electrons nearly fill whole bands, so the real one may well be a semiconductor."]}, "run_times": {"this_property": ["Our DFT code, r²SCAN single point with Bader charges (4 atoms, 2,704 k-points, spin-polarised): 29 s on 16 vCPUs (AMD EPYC)."]}}